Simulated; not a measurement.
{"formula": "AgCuF6", "space_group": "R-3", "property": "dielectric response", "method": {"name": "r²SCAN finite displacements for the vibrations and the Born charges, by forces and Berry phases, and HSE06 perturbation theory for the electronic permittivity, at 0 K, in its magnetic order", "program": "dft", "known_error": "In our tests of this method on magnetic insulators in which HSE06 gave a value, most of them with a U, the electronic permittivity was typically 5% from the measured one (12 crystals, whose mean errors reached 10%), and the static one typically 7% (15, many measured at room temperature, whose mean errors reached 21%), but no tested crystal had a moment on a 4d or 5d metal."}, "notes": ["Perturbation theory here doesn't take r²SCAN with spin, so the electronic permittivity is HSE06's, on the same structure.", "The indices and the reflectance, at normal incidence, hold well below the gap and above the vibrations, and the polarisability is by Clausius and Mossotti's relation. A single permittivity is a mean over directions, and the single index and the reflectance follow from the mean electronic permittivity. The principal indices are listed lowest first, and the birefringence is their spread.", "Tensors have x along a and y in the plane of a and b, and a Born tensor is that of the atom at its site's listed position, with a row for each direction of the field.", "The listed frequencies are harmonic, at Γ and transverse, with each degenerate set given once. Stability away from Γ wasn't calculated.", "The remaining notes are on the crystal's structure and ground state.", "r²SCAN can choose the wrong magnetic order, or give one to a crystal that really has none."], "caution": "Some of these results are doubtful; see the notes after them.", "values": {"static_permittivity": 8.3, "electronic_permittivity": 5.25, "ionic_permittivity": 3.04, "refractive_index": 2.29, "principal_refractive_indices": [2.243, 2.243, 2.387], "birefringence": 0.144, "reflectance_below_the_gap": 0.154, "electronic_polarisability_Å3_per_formula_unit": 14.0, "static_permittivity_tensor": [[7.91, 0, 0], [0, 7.91, 0], [0, 0, 9.07]], "electronic_permittivity_tensor": [[5.03, 0, 0], [0, 5.03, 0], [0, 0, 5.7]], "born_charges_e": [{"site": "Ag", "mean": 3.53, "tensor": [[3.41, -0.48, 0], [0.48, 3.41, 0], [0, 0, 3.77]]}, {"site": "Cu", "mean": 3.72, "tensor": [[3.52, 1.43, 0], [-1.43, 3.52, 0], [0, 0, 4.11]]}, {"site": "F", "mean": -1.21, "tensor": [[-1.39, -0.78, 0.98], [-0.46, -0.93, 0.58], [0.91, 0.74, -1.31]]}], "infrared_active_frequencies_cm-1": [180, 191, 214, 239, 351, 353, 508, 514], "permittivity_that_each_adds": [0.12, 0.15, 0.37, 0.16, 0.0, 0.22, 0.82, 1.2], "other_optical_frequencies_cm-1": [132, 213, 246, 280, 435, 495], "highest_polar_longitudinal_frequency_cm-1": 611}, "structure": {"cell": {"a": 5.027, "c": 13.683}, "sites": [["Ag", "3a", 0, 0, 0], ["Cu", "3b", 0, 0, 0.5], ["F", "18f", 0.018, 0.3742, 0.246]], "relaxed_in": "r²SCAN", "starting_structure": "a calculated one from the Alexandria database"}, "ground_state": {"method": "r²SCAN", "program": "dft", "energy_above_hull_meV_per_atom": 1, "magnetic_order": "ferrimagnetic"}, "notes_on_the_results": {"notes": ["Of the 3.04 that the ions add to the mean permittivity, 1.20 comes from the vibration at 514 cm⁻¹ (kinetic energy 83% F and 12% Cu), 0.82 from that at 508 cm⁻¹ (81% F and 15% Cu) and 0.37 from that at 214 cm⁻¹ (47% F, 27% Ag and 26% Cu). The lowest vibration that adds 0.1 or more is at 180 cm⁻¹ (88% F and 12% Ag), and adds 0.12. The polar vibrations' mean frequency, weighted by what each adds and taken over inverse squares, is 328 cm⁻¹.", "The lowest optical vibration's kinetic energy is 100% F, and the highest one's 83% F and 12% Cu.", "Where the gap without exact exchange is narrow or closed, as it is here, HSE06's electronic permittivity can be far off.", "The structure's symmetry forbids piezoelectricity.", "For comparison, the crystal was relaxed again and calculated wholly in PBEsol, with a U of 5 eV on Ag and 7 eV on Cu. Its volume there is 0.4% larger. Its gap on the k-mesh is then 1.06 eV. That gives a mean electronic permittivity of 8.54 and a static one of 11.6, with the lowest vibration at 127 cm⁻¹. That relaxation, and any run in PBEsol with phonons or Berry phases, count in this record's times, but not in its values.", "The remaining notes are on the crystal's structure and ground state.", "Without a U, the gap in r²SCAN of a compound with moments on an open d shell can be several times too narrow."]}, "run_times": {"this_property": ["r²SCAN finite-difference Γ-point phonons with their ground state (8 atoms, 6×6×6 k-mesh, spin-polarised): 28 s on 16 vCPUs (AMD EPYC).", "r²SCAN single point with Berry-phase polarisation (8 atoms, 8×8×8 k-mesh, spin-polarised): 20 s on 4 vCPUs (Intel Xeon).", "r²SCAN single point with Berry-phase polarisation, 8 runs (8 atoms, 8×8×8 k-mesh, spin-polarised): 11 to 38 s each on 16 vCPUs, summing to 3.2 min.", "HSE06 single point (8 atoms, 98 k-points, spin-polarised): 19 s on 16 vCPUs (Intel Xeon).", "HSE06 DFPT permittivity and Born charges with their ground state (8 atoms, 98 k-points, further k-points of its own for the field's response, spin-polarised): 4.2 min on 16 vCPUs (Intel Xeon).", "PBEsol+U single point, 2 runs (8 atoms, spin-polarised): 8 s (98 k-points) and 13 s (432 k-points) on 4 vCPUs (Intel Xeon).", "PBEsol+U relaxation (8 atoms, 98 k-points, spin-polarised, 7 steps): 10 s on 4 vCPUs (Intel Xeon).", "PBEsol+U single point with band energies, 3 runs (8 atoms, 432 k-points, spin-polarised): from 11 s (bands at 15 k-points) to 16 s (bands at 93 k-points) on 4 vCPUs (Intel Xeon), summing to 39 s.", "PBEsol+U DFPT Γ-point phonons, permittivity and Born charges with their ground state (8 atoms, 6×6×6 k-mesh, further k-points of its own for the field's response, spin-polarised): 83 s on 16 vCPUs (Intel Xeon).", "Together these used 2.7 vCPU-hours."]}}